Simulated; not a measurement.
{"formula": "Sm2Pd2In", "space_group": "P4/mbm", "property": "phonon-limited electrical resistivity", "method": {"name": "Harmonic phonons and their coupling to the electrons by linear response in r²SCAN, without spin–orbit coupling, and then the Boltzmann equation, whose result our own script scales to the converged plasma energy", "program": "our DFT code", "known_error": "In our tests it gave 0.35 to 1.6 times the measured resistivities of 37 compounds, and typically 0.85 times, but no crystal in those tests has 4f moments."}, "notes": ["The mesh of phonons stands for a supercell 13 Å wide. The electrons' smearing of 0.4 eV, with which the phonons were calculated, can hide a weak charge-density wave. For the sums over the Fermi surface, the phonons and their coupling were interpolated onto a much denser mesh.", "The resistivity that is given without an axis is the inverse of the conductivity's mean over directions, the mean free path is a mean too, and the plasma energy a root mean square.", "Spin fluctuations are left out, and if they are strong here they would add to the resistivity. The 4f moments of Sm, which would scatter the carriers too, are left out.", "In our tests on 20 superconductors, λ in r²SCAN was typically 1.5 times the value inferred from experiment.", "The remaining notes are on the crystal's structure and ground state.", "Sm is calculated as trivalent, with its 4f electrons held in the core, so their moment and levels are left out. Its PAW file is pslibrary's, regenerated with an added f projector that was set by agreement with VASP."], "caution": "Some of these results are doubtful; see the notes after them.", "structure": {"cell": {"a": 7.764, "c": 3.798}, "sites": [["Sm", "4g", 0.1756, 0.6756, 0], ["Pd", "4h", 0.3731, 0.8731, 0.5], ["In", "2b", 0, 0, 0.5]], "relaxed_in": "r²SCAN", "starting_structure": "a calculated one from the Materials Project"}, "values": {"resistivity_300K_microohm_cm": 39, "resistivity_by_axis_300K_microohm_cm": {"a": 40, "c": 38}, "resistivity_rise_300K_percent_per_K": 0.34, "resistivity_77K_microohm_cm": 8.4, "resistivity_of_8nm_wire_along_best_of_three_axes_300K_microohm_cm": 49, "current_weighted_mean_free_path_300K_nm": 5.0, "drude_lifetime_300K_fs": 8.7, "electronic_thermal_conductivity_by_wiedemann_franz_300K_W_per_m_K": 19, "plasma_energy_eV": 3.8, "plasma_energy_by_axis_eV": {"a": 3.6, "c": 4.1}, "root_mean_square_fermi_speed_1e6_m_per_s": 0.47, "states_of_both_spins_at_fermi_level_per_eV_per_atom": 0.57, "electron_phonon_coupling_lambda": 0.48, "transport_electron_phonon_coupling": 0.5, "phonon_energy_below_which_half_of_the_transport_coupling_lies_meV": 9.6, "phonon_energy_below_which_half_of_the_resistivity_at_77K_lies_meV": 9.3}, "ground_state": {"method": "r²SCAN", "program": "our DFT code", "energy_above_hull_meV_per_atom": 0, "magnetic_order_without_4f_moments": "none"}, "notes_on_the_results": {"notes": ["In μΩ cm, the resistivity is 1207 times the transport coupling, λ_tr, over the square of the plasma energy in eV, times 0.99 for how fully 300 K excites the phonons, and times 0.94 for the rest: the current favours the states that scatter least, and the bands change within kT of the Fermi level. The rise with temperature and the value at 77 K are by Ziman's formula, which at 77 K lay 10 to 80% above the full Boltzmann equation in our tests.", "The wire is a square one along c, the best of three directions at right angles, whose walls scatter every electron diffusely. Wires in other directions may differ: in our two tests on cubic metals, they gave up to 7% more in NiAl, and about twice as much in ReO₃.", "The mean free path isn't scaled to the converged plasma energy, and its convergence with the mesh for the Fermi surface wasn't checked. With an eighth of the points on the mesh for the Fermi surface, the resistivity comes out within 1%, and the wire's differs by under 1%. The full mesh's density of states is within 3% of the converged one. The phonons' own mesh wasn't refined. At q = (0.5, 0, 0) and q = (0.5, 0, 0.5) in the reciprocal axes of the cell that is given, where a distortion would double the primitive cell, the phonons are merely interpolated, so an instability there could be missed.", "The remaining notes are on the crystal's structure and ground state.", "Learned potentials relaxed some other structures of this formula and put them higher, and DFT didn't calculate them, so one may still be lower."]}, "run_times": {"this_property": ["Our DFT code, r²SCAN single point, 2 runs (10 atoms): 7 s (54 k-points) and 12 s (400 k-points) on 4 vCPUs.", "Our DFT code, r²SCAN relaxation (10 atoms, 160 k-points, 4 steps): 10 s on 4 vCPUs (AMD EPYC).", "Our DFT code, r²SCAN DFPT electron–phonon coupling with its ground state, Boltzmann resistivity and Eliashberg equations (10 atoms, 64 k-points, 8-point q-mesh, 1,728-point fine k- and q-mesh): 40 min on 60 vCPUs (Intel Xeon).", "Together these used 40 vCPU-hours."]}}